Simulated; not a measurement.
{"formula": "Y2AgGa8", "space_group": "P4/mmm", "property": "Bader charges", "method": {"name": "r²SCAN, with Bader's analysis of the density", "program": "our DFT code", "known_error": "In our tests on over 100 crystals, our DFT code's and VASP's mean charges of an element differed by 0.01 e in the median, and by about 0.3 e at most, in perchlorates, where our DFT code's match a calculation with all the electrons."}, "notes": ["Sites are numbered by element in the order of the structure's list, and are given only where an element's atoms differ by 0.05 e or more.", "A Bader charge is not an oxidation state: in a salt it's usually smaller, and in an alloy it also counts how the atoms share the space.", "Our own script averages the atoms' charges, and gives any maximum of the density on a bond between two like atoms of a non-metal or metalloid to those atoms.", "Electrons between the atoms, as in an electride, count as an atom's unless the density has a maximum there."], "structure": {"cell": {"a": 4.368, "c": 11.094}, "sites": [["Y", "2g", 0, 0, 0.3146], ["Ag", "1a", 0, 0, 0], ["Ga", "2e", 0, 0.5, 0.5], ["Ga", "2h", 0.5, 0.5, 0.3059], ["Ga", "4i", 0, 0.5, 0.1314]], "relaxed_in": "r²SCAN", "starting_structure": "a calculated one from the Alexandria database"}, "values": {"mean_charges_e": {"Y": 1.5, "Ag": -0.59, "Ga": -0.3}, "charges_of_unlike_sites_e": {"Ga1": -0.53, "Ga2": -0.44, "Ga3": -0.12}, "mean_basin_volumes_Å3": {"Y": 15.3, "Ag": 19.3, "Ga": 20.2}}, "ground_state": {"method": "r²SCAN", "program": "our DFT code", "energy_above_hull_meV_per_atom": 86, "magnetic_order": "none"}, "run_times": {"this_property": ["Our DFT code, r²SCAN single point with Bader charges (11 atoms, 384 k-points): 21 s on 4 vCPUs (AMD EPYC)."]}}